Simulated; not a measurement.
{"series": "Ions by the loss of dmamp from M(OH)(dmamp), in the gas", "what_changes": "the central atom, M", "about": "These values are gathered from the members' own records, and the series may have further members that aren't given here. A pair of members is compared in the methods that have both. The methods disagree on it if two put it in opposite orders, each by more than any stated margin, and it's otherwise too close to tell if one is within that margin. Signs are counted likewise. A percentage is null where the mean size is within the margin. Agreement between methods doesn't show that they're right.", "quantities": [{"quantity": "the threshold at 0 K of dissociative attachment, with the electron on what is lost, in eV", "methods_and_checks": ["A threshold is the least energy that an electron has to bring for the parts at rest, with no barrier or resonance calculated, and a negative one means that the step gives out energy. Single points in PySCF, in a triple-zeta basis with diffuse functions (quadruple zeta for CCSD(T)), on ωB97X-D3(BJ) structures, with a shared spin–orbit shift and, unless the value is vertical, zero-point energy. A member may never have been made. Each ion has the lowest form that any start reached. Other isomers weren't searched for, and may lie lower. Thresholds of attachment aren't checked against measurements."], "members": [{"member": "e⁻ + Ni(OH)(dmamp) → Ni(OH) + dmamp⁻", "note": "In the reference determinant of B2GP-PLYP-D3(BJ), Ni(OH) is a mixture of spins (⟨S²⟩ is 1.60, against 0.75 for a pure doublet), which makes B2GP-PLYP-D3(BJ) less sure. In B2GP-PLYP-D3(BJ), Ni(OH) slid away from the electronic state that it started in.", "ωB97M-V": 2.51, "PBE0-D3(BJ)": 2.58, "r²SCAN-D4": 2.77, "B2GP-PLYP-D3(BJ)": 3.03}, {"member": "e⁻ + Ge(OH)(dmamp) → Ge(OH) + dmamp⁻", "ωB97M-V": 2.56, "PBE0-D3(BJ)": 2.53, "r²SCAN-D4": 2.49, "B2GP-PLYP-D3(BJ)": 2.68}, {"member": "e⁻ + Sn(OH)(dmamp) → Sn(OH) + dmamp⁻", "ωB97M-V": 2.28, "PBE0-D3(BJ)": 2.22, "r²SCAN-D4": 2.2, "B2GP-PLYP-D3(BJ)": 2.39}], "agreement": {"margin": 0.05, "all methods": {"on_each_member's_sign": {"agree": 3, "disagree": 0}, "on_each_pair's_order": {"agree": 2, "disagree": 0, "too_close_to_tell": 1}}, "PBE0-D3(BJ) against ωB97M-V": {"on_each_member's_sign": {"agree": 3, "disagree": 0}, "on_each_pair's_order": {"agree": 2, "disagree": 0, "too_close_to_tell": 1}, "mean_difference": -0.00667, "mean_absolute_difference_as_percent_of_the_mean_size": 2.2, "mean_absolute_difference_in_changes_between_members_as_percent_of_their_mean_size": 46.4}, "r²SCAN-D4 against ωB97M-V": {"on_each_member's_sign": {"agree": 3, "disagree": 0}, "on_each_pair's_order": {"agree": 2, "disagree": 0, "too_close_to_tell": 1}, "mean_difference": 0.0367, "mean_absolute_difference_as_percent_of_the_mean_size": 5.6, "mean_absolute_difference_in_changes_between_members_as_percent_of_their_mean_size": 121.4}, "B2GP-PLYP-D3(BJ) against ωB97M-V": {"on_each_member's_sign": {"agree": 3, "disagree": 0}, "on_each_pair's_order": {"agree": 2, "disagree": 0, "too_close_to_tell": 1}, "mean_difference": 0.25, "mean_absolute_difference_as_percent_of_the_mean_size": 10.2, "mean_absolute_difference_in_changes_between_members_as_percent_of_their_mean_size": 146.4}}}, {"quantity": "the threshold at 0 K of dissociative ionisation, in eV", "methods_and_checks": ["A threshold is the least energy that an electron has to bring for the parts at rest, with no barrier or resonance calculated, and a negative one means that the step gives out energy. Single points in PySCF, in a triple-zeta basis with diffuse functions (quadruple zeta for CCSD(T)), on ωB97X-D3(BJ) structures, with a shared spin–orbit shift and, unless the value is vertical, zero-point energy. A member may never have been made. Each ion has the lowest form that any start reached. Other isomers weren't searched for, and may lie lower. The check that follows covers only the members that are marked as within it. On 16 measured thresholds of dissociative ionisation (of halomethanes, three hydrides and three carbonyls), ωB97M-V is off by a mean of 0.25 eV (2.1%), which passes the limit of 3% that was set beforehand, as do its trends."], "members": [{"member": "e⁻ + Ni(OH)(dmamp) → Ni(OH)⁺ + dmamp + 2 e⁻", "ωB97M-V": 12.8, "PBE0-D3(BJ)": 12.63, "r²SCAN-D4": 12.76, "B2GP-PLYP-D3(BJ)": 13.13}, {"member": "e⁻ + Ge(OH)(dmamp) → Ge(OH)⁺ + dmamp + 2 e⁻", "ωB97M-V": 11.27, "PBE0-D3(BJ)": 11.18, "r²SCAN-D4": 11.15, "B2GP-PLYP-D3(BJ)": 11.53}, {"member": "e⁻ + Sn(OH)(dmamp) → Sn(OH)⁺ + dmamp + 2 e⁻", "ωB97M-V": 10.89, "PBE0-D3(BJ)": 10.7, "r²SCAN-D4": 10.67, "B2GP-PLYP-D3(BJ)": 11.08}], "agreement": {"margin": 0.05, "all methods": {"on_each_member's_sign": {"agree": 3, "disagree": 0}, "on_each_pair's_order": {"agree": 3, "disagree": 0}}, "PBE0-D3(BJ) against ωB97M-V": {"on_each_member's_sign": {"agree": 3, "disagree": 0}, "on_each_pair's_order": {"agree": 3, "disagree": 0}, "mean_difference": -0.15, "mean_absolute_difference_as_percent_of_the_mean_size": 1.3, "mean_absolute_difference_in_changes_between_members_as_percent_of_their_mean_size": 5.2}, "r²SCAN-D4 against ωB97M-V": {"on_each_member's_sign": {"agree": 3, "disagree": 0}, "on_each_pair's_order": {"agree": 3, "disagree": 0}, "mean_difference": -0.127, "mean_absolute_difference_as_percent_of_the_mean_size": 1.1, "mean_absolute_difference_in_changes_between_members_as_percent_of_their_mean_size": 9.4}, "B2GP-PLYP-D3(BJ) against ωB97M-V": {"on_each_member's_sign": {"agree": 3, "disagree": 0}, "on_each_pair's_order": {"agree": 3, "disagree": 0}, "mean_difference": 0.26, "mean_absolute_difference_as_percent_of_the_mean_size": 2.2, "mean_absolute_difference_in_changes_between_members_as_percent_of_their_mean_size": 7.3}}}, {"quantity": "the threshold at 0 K of dissociative attachment, with the electron on what remains, in eV", "methods_and_checks": ["A threshold is the least energy that an electron has to bring for the parts at rest, with no barrier or resonance calculated, and a negative one means that the step gives out energy. Single points in PySCF, in a triple-zeta basis with diffuse functions (quadruple zeta for CCSD(T)), on ωB97X-D3(BJ) structures, with a shared spin–orbit shift and, unless the value is vertical, zero-point energy. A member may never have been made. Each ion has the lowest form that any start reached. Other isomers weren't searched for, and may lie lower. Thresholds of attachment aren't checked against measurements."], "members": [{"member": "e⁻ + Ni(OH)(dmamp) → Ni(OH)⁻ + dmamp", "note": "The methods disagree on the spin of Ni(OH)⁻: the singlet is lower in B2GP-PLYP-D3(BJ), by up to 0.42 eV. The relaxed Ni(OH)⁻ is taken as the triplet in every method.", "ωB97M-V": 3.46, "PBE0-D3(BJ)": 3.23, "r²SCAN-D4": 3.28, "B2GP-PLYP-D3(BJ)": 3.89}, {"member": "e⁻ + Ge(OH)(dmamp) → Ge(OH)⁻ + dmamp", "ωB97M-V": 3.96, "PBE0-D3(BJ)": 3.6, "r²SCAN-D4": 3.43, "B2GP-PLYP-D3(BJ)": 4.17}, {"member": "e⁻ + Sn(OH)(dmamp) → Sn(OH)⁻ + dmamp", "ωB97M-V": 3.42, "PBE0-D3(BJ)": 3.06, "r²SCAN-D4": 2.91, "B2GP-PLYP-D3(BJ)": 3.63}], "agreement": {"margin": 0.05, "all methods": {"on_each_member's_sign": {"agree": 3, "disagree": 0}, "on_each_pair's_order": {"agree": 2, "disagree": 0, "too_close_to_tell": 1}}, "PBE0-D3(BJ) against ωB97M-V": {"on_each_member's_sign": {"agree": 3, "disagree": 0}, "on_each_pair's_order": {"agree": 2, "disagree": 0, "too_close_to_tell": 1}, "mean_difference": -0.317, "mean_absolute_difference_as_percent_of_the_mean_size": 8.8, "mean_absolute_difference_in_changes_between_members_as_percent_of_their_mean_size": 24.1}, "r²SCAN-D4 against ωB97M-V": {"on_each_member's_sign": {"agree": 3, "disagree": 0}, "on_each_pair's_order": {"agree": 2, "disagree": 0, "too_close_to_tell": 1}, "mean_difference": -0.407, "mean_absolute_difference_as_percent_of_the_mean_size": 11.3, "mean_absolute_difference_in_changes_between_members_as_percent_of_their_mean_size": 64.8}, "B2GP-PLYP-D3(BJ) against ωB97M-V": {"on_each_member's_sign": {"agree": 3, "disagree": 0}, "on_each_pair's_order": {"agree": 2, "disagree": 0, "too_close_to_tell": 1}, "mean_difference": 0.283, "mean_absolute_difference_as_percent_of_the_mean_size": 7.8, "mean_absolute_difference_in_changes_between_members_as_percent_of_their_mean_size": 40.7}}}]}